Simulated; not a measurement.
{"formula": "ZnTiO3", "space_group": "R-3", "property": "dielectric response", "method": {"name": "r²SCAN perturbation theory, at 0 K", "program": "dft", "known_error": "In our tests against measurements, in r²SCAN, electronic permittivities over 5, in transition metals' compounds, were typically 16% too high (12 crystals), and static ones from 20 to 40 were 16% off (20, mostly measured at room temperature)."}, "notes": ["The indices and the reflectance, at normal incidence, hold well below the gap and above the vibrations, and the polarisability is by Clausius and Mossotti's relation. A single permittivity is a mean over directions, and the single index and the reflectance follow from the mean electronic permittivity. The principal indices are listed lowest first, and the birefringence is their spread.", "Tensors have x along a and y in the plane of a and b, and a Born tensor is that of the atom at its site's listed position, with a row for each direction of the field.", "The listed frequencies are harmonic, at Γ and transverse, with each degenerate set given once. Stability away from Γ wasn't calculated.", "The remaining notes are on the crystal's structure and ground state.", "In a wide-gap oxide of Ti, V, Nb, Ta, Mo or W, the gap in r²SCAN is typically 0 to 15% below the measured edge of absorption, by our tests."], "caution": "The crystal's structure or ground state is in some doubt; see the notes after the results.", "structure": {"cell": {"a": 5.071, "c": 13.872}, "sites": [["Zn", "6c", 0, 0, 0.1393], ["Ti", "6c", 0, 0, 0.3541], ["O", "18f", 0.0164, 0.3702, 0.9209]], "relaxed_in": "r²SCAN", "starting_structure": "a calculated one from the Materials Project"}, "values": {"static_permittivity": 24.5, "electronic_permittivity": 5.32, "ionic_permittivity": 19.1, "refractive_index": 2.31, "principal_refractive_indices": [2.154, 2.38, 2.38], "birefringence": 0.226, "reflectance_below_the_gap": 0.156, "electronic_polarisability_Å3_per_formula_unit": 7.26, "static_permittivity_tensor": [[26.4, 0, 0], [0, 26.4, 0], [0, 0, 20.5]], "electronic_permittivity_tensor": [[5.67, 0, 0], [0, 5.67, 0], [0, 0, 4.64]], "born_charges_e": [{"site": "Zn", "mean": 2.63, "tensor": [[2.52, 0.02, 0], [-0.02, 2.52, 0], [0, 0, 2.85]]}, {"site": "Ti", "mean": 5.02, "tensor": [[5.79, 0.05, 0], [-0.05, 5.79, 0], [0, 0, 3.46]]}, {"site": "O", "mean": -2.55, "tensor": [[-3.48, -0.57, 0.64], [-0.53, -2.07, -0.37], [0.57, -0.36, -2.1]]}], "infrared_active_frequencies_cm-1": [185, 196, 285, 387, 418, 505, 516, 681], "permittivity_that_each_adds": [4.31, 2.57, 7.09, 0.17, 2.55, 0.7, 1.64, 0.13], "other_optical_frequencies_cm-1": [138, 178, 231, 264, 335, 391, 468, 476, 617, 704], "highest_polar_longitudinal_frequency_cm-1": 765}, "measured": ["Measured: static permittivity 21 (ceramic, microwave frequency).", "Measured: static permittivity 19 (ceramic, at 10 GHz).", "Measured: static permittivity 19 (microwave dielectric resonator)."], "ground_state": {"method": "r²SCAN", "program": "dft", "energy_above_hull_meV_per_atom": 9, "magnetic_order": "none"}, "notes_on_the_results": {"notes": ["Of the 19.1 that the ions add to the mean permittivity, 7.09 comes from the vibration at 285 cm⁻¹ (kinetic energy 69% O and 26% Ti), 4.31 from that at 185 cm⁻¹ (52% Zn and 43% O) and 2.57 from that at 196 cm⁻¹ (53% Zn, 24% Ti and 23% O). The polar vibrations' mean frequency, weighted by what each adds and taken over inverse squares, is 250 cm⁻¹.", "The lowest optical vibration's kinetic energy is 95% Zn, and the highest one's 99% O.", "The structure's symmetry forbids piezoelectricity.", "The remaining notes are on the crystal's structure and ground state.", "Only estimates put some other structures of this formula higher, so one may still be lower. They rest partly on a stored DFT result in the DFT code's r²SCAN, and partly on structures that a learned potential relaxed, and DFT didn't."]}, "run_times": {"this_property": ["r²SCAN DFPT Γ-point phonons, permittivity and Born charges with their ground state (10 atoms, 98 k-points, 128-point k-mesh for the field's response in a reduced basis): 3.2 min on 16 vCPUs (Intel Xeon)."]}}